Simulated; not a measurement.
{"formula": "BN", "space_group": "P6_3/mmc", "property": "shifts of the vibrations at Γ with pressure", "method": {"name": "harmonic modes at Γ, from force constants by displacements in r²SCAN+rVV10, in cells with 2% less and more volume, with the shape and atoms relaxed", "program": "The DFT code, with our own scripts for the modes and their slopes", "known_error": "In our tests on 14 insulators without moments, half of 62 measured slopes, all under 10 cm⁻¹ per GPa, were met within 0.4, and nine in ten within 1.1."}, "notes": ["A Grüneisen parameter is −d ln ν/d ln V, and a slope is that times the frequency over the bulk modulus, both at zero pressure and 0 K.", "In our tests, two codes' Grüneisen parameters differed by up to 0.15 for lines above 170 cm⁻¹, and mostly by up to 0.4 for those from 90 to 150, and none under 90 was compared. For a line near 90 cm⁻¹ that pressure softens fast, they were −5.9 and −4.4.", "Polar modes are taken at their transverse frequencies.", "The remaining notes are on the crystal's structure and ground state.", "The gap in r²SCAN+rVV10 is typically 20 to 30% too narrow, by our tests."], "values": {"highest_mode_slope_cm-1_per_GPa": 4.5, "highest_mode_gruneisen_parameter": 0.12, "least_gruneisen_parameter_of_modes_from_50_cm-1": -0.36, "modes": [{"frequency_cm-1": 53, "symmetry": "E2g", "allowed_in": "Raman", "gruneisen_parameter": 4.7, "slope_cm-1_per_GPa": 7.0, "kinetic_energy_and_motion": "N 56%, B 44%"}, {"frequency_cm-1": 132, "symmetry": "B1g", "allowed_in": "neither Raman nor infrared", "gruneisen_parameter": 5.7, "slope_cm-1_per_GPa": 21.6, "kinetic_energy_and_motion": "N 56%, B 44%"}, {"frequency_cm-1": 758, "symmetry": "A2u", "allowed_in": "infrared", "gruneisen_parameter": -0.36, "slope_cm-1_per_GPa": -7.8, "kinetic_energy_and_motion": "B 56%, N 44%"}, {"frequency_cm-1": 820, "symmetry": "B1g", "allowed_in": "neither Raman nor infrared", "gruneisen_parameter": -0.01, "slope_cm-1_per_GPa": -0.3, "kinetic_energy_and_motion": "B 56%, N 44%"}, {"frequency_cm-1": 1370, "symmetry": "E1u", "allowed_in": "infrared", "gruneisen_parameter": 0.11, "slope_cm-1_per_GPa": 4.3, "kinetic_energy_and_motion": "B 56%, N 44%; stretches B–N"}, {"frequency_cm-1": 1371, "symmetry": "E2g", "allowed_in": "Raman", "gruneisen_parameter": 0.12, "slope_cm-1_per_GPa": 4.5, "kinetic_energy_and_motion": "B 56%, N 44%; stretches B–N"}], "bulk_modulus_GPa": 35, "percent_change_of_axes_for_1_percent_of_volume": {"a": 0.03, "c": 0.94}}, "measured": ["The measured highest Raman-active phonon that isn't an LO mode is about 1366 cm⁻¹, by Raman spectroscopy, on a single crystal (Giles et al., arXiv:1705.05971, 2017).", "A measured frequency includes anharmonicity, which a harmonic one leaves out, and a mode that the measurement doesn't see can lie higher.", "Measured: bulk modulus 36.7 GPa (h-BN).", "Measured: bulk modulus 36.5 GPa (hexagonal).", "Measured: bulk modulus 27.4 GPa (hexagonal layered, AA' stacking, 300 K, high-pressure powder XRD in diamond anvil cell)."], "structure": {"cell": {"a": 2.501, "c": 6.525}, "sites": [["B", "2c", "1/3", "2/3", 0.25], ["N", "2d", "1/3", "2/3", 0.75]], "relaxed_in": "r²SCAN+rVV10", "starting_structure": "a measured one from the Crystallography Open Database"}, "ground_state": {"method": "r²SCAN+rVV10", "program": "dft", "energy_above_hull_meV_per_atom": 0, "magnetic_order": "none"}, "notes_on_the_results": {"notes": ["This crystal's measured slopes, matched by symmetry and frequency, are from Saha et al. (arXiv:cond-mat/0603223). A measured slope is often that of a straight line over several GPa, which can differ much from the slope at zero pressure, and from one experiment to another.", "A separate calculation of its harmonic spectrum, by frozen waves, found no imaginary mode at its own wavevectors."]}, "run_times": {"this_property": ["r²SCAN+rVV10 relaxation in a fixed cell, 5 runs (4 atoms, 1,350 k-points, 1 step): 3 s each on 4 vCPUs (AMD EPYC), summing to 15 s.", "r²SCAN+rVV10 finite-difference Γ-point phonons with their ground state, 3 runs (4 atoms, 324 k-points): 25 to 50 s each on 4 vCPUs, summing to 1.9 min.", "Together these used 8.4 vCPU-minutes."]}}